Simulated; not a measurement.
{"formula": "PtS", "space_group": "P4_2/mmc", "property": "relaxed structure and ground state", "method": {"name": "RPBE", "program": "dft", "in_general": "The crystal is relaxed with density functional theory in a plane-wave PAW code, using RPBE, a GGA functional, with spin. DFT starts from a learned potential's guess (PET-MAD or PET-OMat) where that lies near the starting structure, and from the starting structure too where the guess goes far. A few collinear magnetic orders are tried wherever a moment survives, and the relaxation keeps the starting symmetry unless such an order lowers it. All this is at 0 K, for perfectly ordered crystals, without zero-point energy, spin–orbit coupling, a Hubbard U or long-range dispersion forces."}, "values": {"volume_Å3_per_atom": 19.49, "density_g_per_cm3": 9.67, "formation_energy_eV_per_atom": -0.381, "band_gap_eV": 0.38, "least_direct_gap_eV": 0.38, "magnetic_order": "none"}, "structure": {"cell": {"a": 3.567, "c": 6.128}, "sites": [["Pt", "2c", 0, 0.5, 0], ["S", "2e", 0, 0, 0.25]], "relaxed_in": "RPBE", "starting_structure": "a measured one from the Crystallography Open Database", "before_relaxation": {"space_group": "P4_2/mmc", "cell": {"a": 3.47, "c": 6.1}, "sites": [["Pt", "2c", 0, 0.5, 0], ["S", "2e", 0, 0, 0.25]]}}, "measured": ["Measured at an unlisted temperature: a = 3.470 Å and c = 6.100 Å (Bannister, Mineralogical Magazine and Journal of the Mineralogical Society, 1932; COD 1011334). Cells that old were often given in kX units, and so may be 0.2% too short. The relaxed volume is 6.2% larger."], "notes_on_the_results": {"notes": ["Relaxed PtS: space group P4_2/mmc, 4 atoms in the primitive cell, 19.49 Å³ per atom, 9.67 g/cm³", "Neighbours: Pt has 4 S at 2.35 Å [PtS₄ square, angles 81 to 99°]. S has 4 Pt at 2.35 Å. The shortest Pt–Pt distance is 3.57 Å.", "Formation energy: −0.381 eV per atom, from fcc Pt (space group Fm-3m) and orthorhombic S₈ (space group Fddd).", "Magnetism: no moments survive from a start with parallel spins.", "Band gap (RPBE): 0.38 eV, direct, at M."]}, "run_times": {"this_calculation": ["RPBE single point, 3 runs (4 atoms): from 1 s (512 k-points) to 4 s (128 k-points, spin-polarised) on 4 vCPUs (AMD EPYC), summing to 6 s.", "RPBE relaxation (4 atoms, 294 k-points, 5 steps): 4 s on 4 vCPUs (AMD EPYC).", "RPBE single point with band energies, 2 runs (4 atoms, 294 k-points): 1 s (bands at 3 k-points) and 3 s (bands at 162 k-points) on 4 vCPUs (AMD EPYC).", "Together these used 56 vCPU-seconds."]}}